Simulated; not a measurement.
{"fragment": "Mo(N(CH3)2)4", "formula": "MoC8H24N4", "covered_by": "CH3*, 10 in the cell, or 5.7 a nm²", "face": "Mo(110)", "about": "Part of a network of reactions for the thermal atomic layer deposition of Mo on itself. The slab was cut from the crystal at rev-vdW-DF2's lattice (a = 3.149 Å), and is 6.7 Å thick, with its lowest 50% of atoms held. In rev-vdW-DF2's tests of this slab with Cl, CO and an adatom, a finer k-mesh than the energies' moved an energy of adsorption by up to 0.03 eV (1.5%), a wider cell (where the site was the same) by 0.02 eV (0.8%), and more held layers by 0.02 eV (0.9%), where the percentages are of those energies' mean size. ", "method": "Plane-wave PAW DFT in our DFT code. rev-vdW-DF2 made the structures and vibrations, from starts that learned potentials proposed, and r²SCAN+rVV10, optB88-vdW and RPBE are single points on those structures. optB88-vdW is close kin to rev-vdW-DF2, so their agreement shows little. RPBE has no dispersion, so it binds large fragments too weakly, to the slab and to each other. A star marks what is adsorbed. Energies are electronic, with no zero-point energy unless they say so. PET-MAD ran with D3 dispersion. The slab is Mo100, with its lowest 50 atoms held, in a cell of 1.75 nm² by 30 Å, with a dipole correction. Its k-mesh is 2×2 shifted for structures and 3×3 for energies, which are extrapolated from a Gaussian smearing of 0.2 eV. Each energy had a search for lower electronic states. rev-vdW-DF2's also tested for a magnet, and the other methods have spin only where it found one. In a bond or a structure the slab's atoms are marked (s) and the layer's (l), and z is from the slab's highest atom under the layer alone. Atoms count as bonded within 1.22 times the sum of their covalent radii plus 0.1 Å, and hollows of different stacking aren't told apart. Wavenumbers are with the slab held still, so by the reduced mass the stretch of a bond to one of its atoms is too low, by up to about half where that atom is much the lighter. The layer is held still too, so the stretch of a heavy atom's bond to one of its light atoms can be several times too low. The layer's copies are spectators, and whatever the equation names is added to them. Every structure has that same count, which stay whole on the slab but are arranged anew, and its energy is taken against the layer alone, as its own search arranged it, which needn't be the lowest way. What is added can squeeze the spectators into the rest of a small cell, which can cost more than on a wide face at this coverage. Only a metal atom that is added, bare or in a complex, may bond to spectators, and not if one of its ligands is their like. Any other bond to one counts as another species, and so as another step. Whether such a layer would form, or last at a process's temperature, isn't tested here.", "the_layer_alone_in_rev-vdW-DF2": {"copies_by_their_bonds": {"C to 3 Mo; H to 1 Mo": 10}}, "known_errors": ["Against 9 binding energies of H, O and small molecules on Ru, Rh and Ir, derived from measurements, the mean absolute error was 0.33 eV (29% of the mean size) in rev-vdW-DF2, 0.49 (43%) in r²SCAN+rVV10, 0.33 (29%) in optB88-vdW and 0.29 (25%) in RPBE. In rev-vdW-DF2, all of them were too strong. RPBE's error is mostly that of NH₃ and two alkanes, which it binds too weakly or not at all. In rev-vdW-DF2, 7 differences between them of over 0.2 eV (0.61 on average) were 25% off, and 100% had the right sign. So rev-vdW-DF2 missed our pass mark (0.2 eV and 25%, with differences under 50% off and 85% right in sign). Trends between faces are barely tested. No measured case had a halogen, a precursor or a large ligand, or was on Mo or a compound.", "In all 26 whole reactions that were checked against tabulated enthalpies (of metal halides, carbonyls and RuO₄), all four methods put the way from the gaseous precursor to the film too far uphill, by a mean 1.6 to 1.9 eV a molecule (47% to 57% of the mean size). Their spread doesn't show this error, and how it's shared among the steps is unknown.", "That check is of clean faces. Among spectators only two values were checked, water's binding among O on Ru and CO's barrier to burning among O on Rh (with 0.44 of a layer, against the measured 0.5), and the mean absolute error was 0.18 eV (20% of the mean size) in rev-vdW-DF2, 0.33 (37%) in r²SCAN+rVV10, 0.18 (21%) in optB88-vdW and 0.27 (30%) in RPBE. These are too few for a pass.", "A lower arrangement may exist. A fragment that is no step's reactant has seldom had such a start.", "Of 161 random states and tops on covered faces, a search twice as long from another seed found one lower by over 0.1 eV for 29 (18%), by 1.12 eV at most, and only a higher one for 25. It found one for 1 of the 2 that had none.", "In 14 random cases with no spin in the narrower cells, VASP's r²SCAN+rVV10 gave the saddles' heights over their two ends within 0.008 eV of this program's on average (1.0% of their mean size), and 0.04 eV at worst."], "search": "The learned potential PET-MAD relaxed 56 starts, and then 32 changes to the lowest. The starts brought the free molecule down onto the layer or into a hole in it, or took its poses from the clean face, so a lower form may lie behind a barrier. Some were set aside, as it broke up (1 start). Another learned potential relaxed the lowest again. DFT relaxed 6 of the proposed structures. The given state is from one that was taken from the path of a step.", "reaction": "Mo(N(CH3)2)4(g) → Mo(N(CH3)2)4*", "its_energy_eV": {"covered": {"rev-vdW-DF2": -0.63, "r²SCAN+rVV10": -0.8, "optB88-vdW": -0.9, "RPBE": 3.51, "range": "4.41 eV, 302% of their mean size (0.27 eV without RPBE)", "signs": "differ, but only by RPBE's"}, "clean": {"rev-vdW-DF2": -4.01, "r²SCAN+rVV10": -4.4, "optB88-vdW": -3.98, "RPBE": -0.48}}, "rise_from_the_clean_face_eV": {"rev-vdW-DF2": 3.37, "r²SCAN+rVV10": 3.6, "optB88-vdW": 3.08, "RPBE": 3.99, "range": "0.91 eV, 26% of their mean size (0.52 eV without RPBE)", "signs": "agree"}, "in_rev-vdW-DF2": {"bonded": "Mo to 3 Mo; N to 1 Mo (×3); H to 1 Mo", "bonded_on_the_clean_face": "Mo to 4 Mo; N to 1 Mo (×3)", "bonds_to_the_slab_Å": {"Mo1–Mo(s)": [2.67, 2.82, 2.82], "N6–Mo(s)": [2.28], "N15–Mo(s)": [2.3], "N24–Mo(s)": [2.19], "H27–Mo(s)": [2.17]}, "own_bonds_Å": {"Mo1–N6": 2.08, "C2–N6": 1.47, "N6–C7": 1.48, "Mo1–N15": 2.09, "C11–N15": 1.48, "N15–C16": 1.47, "Mo1–N24": 2.2, "C20–N24": 1.46, "N24–C25": 1.45, "Mo1–N33": 2.06, "C29–N33": 1.46, "N33–C34": 1.45}, "bader_charge_e": -0.66, "bader_charges_e": {"Mo1": 1.32, "C2": 0.3, "N6": -1.08, "C7": 0.31, "C11": 0.3, "N15": -1.09, "C16": 0.3, "C20": 0.29, "N24": -1.09, "C25": 0.29, "C29": 0.33, "N33": -1.03, "C34": 0.35}, "work_function_eV": {"the_layer_alone": 3.5, "with_it": 3.3}, "wavenumbers_cm-1": "55 65 71 84 100 113 126 153 162 168 190 197 206 209 215 226 234 235 241 250 258 264 281 296 300 310 316 319 342 351 378 401 456 462 475 512 515 522 527 892 900 926 934 993 995 1004 1019 1036 1038 1039 1053 1082 1086 1090 1091 1098 1101 1125 1125 1173 1174 1180 1203 1327 1349 1356 1361 1369 1374 1375 1385 1388 1393 1397 1405 1405 1415 1418 1422 1424 1427 1435 1436 1446 1452 1454 1476 2505 2522 2711 2816 2826 2832 2849 2856 2870 2875 2882 2902 2912 2932 2953 2963 3001 3016 3045 3046 3069 3105 3109 3153", "to_the_nearest_spectators_Å": ["H9–H(l) 1.84", "H12–H(l) 1.85", "H23–H(l) 1.89"], "structure_Å": "Mo1 0.00 0.00 2.37; C2 -1.09 2.88 2.78; H3 -2.01 2.53 2.28; H4 -0.94 3.94 2.48; H5 -1.24 2.87 3.87; N6 0.07 2.08 2.36; C7 1.18 2.53 3.22; H8 1.49 3.55 2.92; H9 2.04 1.87 3.13; H10 0.87 2.55 4.28; C11 -1.87 -1.99 3.31; H12 -2.66 -2.71 3.07; H13 -0.90 -2.50 3.24; H14 -1.99 -1.67 4.36; N15 -1.93 -0.82 2.41; C16 -3.15 -0.09 2.77; H17 -4.05 -0.62 2.37; H18 -3.15 0.92 2.34; H19 -3.28 -0.02 3.87; C20 1.76 -2.59 2.68; H21 2.50 -3.22 2.08; H22 2.07 -2.74 3.73; H23 0.76 -3.00 2.54; N24 1.83 -1.20 2.25; C25 3.16 -0.73 2.59; H26 3.47 -0.98 3.63; H27 3.93 -1.31 1.97; H28 3.28 0.34 2.42; C29 -0.82 0.56 5.26; H30 -1.65 0.96 4.66; H31 -1.25 -0.16 5.99; H32 -0.40 1.40 5.86; N33 0.19 -0.06 4.42; C34 1.22 -0.56 5.32; H35 0.80 -1.26 6.06; H36 2.02 -1.07 4.79; H37 1.68 0.27 5.90; Mo(s) -1.47 -0.98 0.17; Mo(s) 1.23 -0.87 0.17; Mo(s) 0.39 1.69 0.15; Mo(s) 3.97 -0.91 -0.16; H(l) 3.36 2.15 1.87; H(l) -3.53 -3.92 1.97; H(l) 0.47 -4.87 2.58"}, "doubts": ["Some of these results are doubtful; see the notes after them."], "notes_on_the_results": {"doubts": ["In rev-vdW-DF2 1 of 4 starts of Mo(N(CH3)2)4* on the clean face didn't stay as they were. The lowest of those became Mo(N(CH3)2)3* + N(CH3)2*, 0.15 eV above the given state, which may be short-lived."]}, "run_times": ["a search for a fragment's layers with the learned potential PET-MAD (188 atoms): 8,677 s on 16 vCPUs (Intel Xeon).", "anneals by molecular dynamics, and relaxations with a learned potential, and not DFT (140 atoms): 128 s on one shared H100.", "relaxations with a learned potential, and not DFT, 2 runs (140 to 177 atoms): 3 s each on one shared H100.", "rev-vdW-DF2 relaxation of a slab in our DFT code, 10 runs (140 to 177 atoms): 132 to 2,669 s each on 16 vCPUs (AMD EPYC, Intel Xeon).", "rev-vdW-DF2 single point on a slab in our DFT code, with a search for lower electronic states, 2 runs (140 atoms): 285 to 637 s each on 16 vCPUs (Intel Xeon).", "a search for a fragment's poses with the learned potential PET-MAD (137 atoms): 849 s on 16 vCPUs (AMD EPYC).", "a search for a fragment's poses among spectators with the learned potential PET-MAD (177 atoms): 2,888 s on 16 vCPUs (Intel Xeon).", "a run of our DFT code that needed more memory, 2 runs (140 to 177 atoms): 174 to 281 s each on 16 vCPUs (AMD EPYC).", "rev-vdW-DF2 single point on a slab in our DFT code, with a search for lower electronic states, 3 runs (140 to 177 atoms): 406 to 664 s each on 32 vCPUs (AMD EPYC).", "r²SCAN+rVV10 single point on a slab in our DFT code, with a search for lower electronic states, 2 runs (140 to 177 atoms): 442 to 492 s each on 16 vCPUs (AMD EPYC).", "optB88-vdW single point on a slab in our DFT code, with a search for lower electronic states, 2 runs (140 to 177 atoms): 215 to 260 s each on 16 vCPUs (Intel Xeon).", "RPBE single point on a slab in our DFT code, with a search for lower electronic states, 2 runs (140 to 177 atoms): 142 to 290 s each on 16 vCPUs (AMD EPYC, Intel Xeon).", "rev-vdW-DF2 force constants of an adsorbate by finite differences in our DFT code, 7 runs (177 atoms): 1,299 to 3,796 s each on 16 vCPUs (AMD EPYC, Intel Xeon).", "rev-vdW-DF2 relaxation with a molecule's height held in our DFT code, with the learned potential PET-MAD choosing the steps, 2 runs (177 atoms): 1,375 to 1,586 s each on 16 vCPUs (AMD EPYC).", "r²SCAN+rVV10 single point on a slab in our DFT code, with a search for lower electronic states (177 atoms): 661 s on 32 vCPUs (AMD EPYC).", "optB88-vdW single point on a slab in our DFT code, with a search for lower electronic states (177 atoms): 626 s on 32 vCPUs (AMD EPYC).", "RPBE single point on a slab in our DFT code, with a search for lower electronic states (177 atoms): 385 s on 32 vCPUs (AMD EPYC)."]}